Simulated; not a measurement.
{"formula": "SrYb(OH)2Br2", "space_group": "P3m1", "property": "orbital make-up of the electronic states", "method": {"name": "r²SCAN, with Löwdin's projections of the states", "program": "our DFT code", "known_error": "In our tests on 61 crystals, our DFT code and VASP agreed within 0.05 eV on a centre and 1 point on a share nine times in ten, but another choice of orbitals often changes a share by 10 to 60% of itself, and typically moves a centre by 0.1 eV, or by 0.3 for an early metal's d and 0.7 for a metal's p."}, "notes": ["Our DFT code projects the states on free atoms' orbitals, made orthogonal by Löwdin's method, and our own script averages over energy, so counts and shares are approximate.", "A shell's centre is the mean energy of the middle 80% of its filled states, over all its element's atoms, and its marks are the means around their 10% and 90% points. Its count includes its share of the bonds, so a formally empty shell has one too.", "What a shell has below the lowest energy that is counted, as in the 2s bands of N, O and F, is left out, so its count can be short.", "Energies are from the valence-band top, and states are counted down to −12 eV. A shell may have gaps between its marks, so its centre is a mean and needn't be a level. Weight in a distant band can pull a mark far out, and the centre too.", "The shares of the highest filled and the lowest empty state are means over any states that are degenerate with them. Those within 0.3 eV can differ, since a flatter band nearby can outweigh that state.", "The empty d shell of Sr is projected on for the shares, and not for the counts.", "The d shells of Sr and Yb are wide enough to take in part of the neighbours' states, so their weight in the filled states can be too high.", "These states are calculated without spin–orbit coupling, which would split Br 4p and Yb 4f, and could mix or swap the make-up of the band edges.", "The remaining notes are on the crystal's structure and ground state.", "r²SCAN binds trivalent Yb too weakly, by about 0.6 eV for each Yb atom beyond its usual error, and divalent YbCl₂ by 0.4, in our tests against measurement.", "r²SCAN puts ytterbium's filled 4f states too high, so the real gap may be much wider than r²SCAN's.", "With spin–orbit coupling a gap in r²SCAN is usually too narrow, so it needn't be nearer the real one than the gap without."], "caution": "Some of these results are doubtful; see the notes after them.", "structure": {"cell": {"a": 4.064, "c": 10.445}, "sites": [["Sr", "1a", 0, 0, 0], ["Yb", "1b", "1/3", "2/3", 0.4989], ["O", "1c", "2/3", "1/3", 0.4445], ["O", "1c", "2/3", "1/3", 0.9341], ["H", "1c", "2/3", "1/3", 0.3519], ["H", "1c", "2/3", "1/3", 0.8415], ["Br", "1a", 0, 0, 0.6848], ["Br", "1b", "1/3", "2/3", 0.2018]], "relaxed_in": "r²SCAN", "starting_structure": "a calculated one from the Open Quantum Materials Database"}, "values": {"filled_shells": {"Yb 5d": {"electrons_per_atom": 0.9, "centre_eV": -6.34, "lower_mark_eV": -8.9, "upper_mark_eV": -4.3}, "Yb 4f": {"electrons_per_atom": 13.9, "centre_eV": -0.08, "lower_mark_eV": -0.1, "upper_mark_eV": 0.0}, "O 2p": {"electrons_per_atom": 5.1, "centre_eV": -6.83, "lower_mark_eV": -9.5, "upper_mark_eV": -5.4}, "H 1s": {"electrons_per_atom": 0.3, "centre_eV": -9.47, "lower_mark_eV": -9.6, "upper_mark_eV": -8.9}, "Br 4p": {"electrons_per_atom": 5.5, "centre_eV": -5.81, "lower_mark_eV": -6.7, "upper_mark_eV": -5.1}}, "shares_within_0.3_eV_of_the_valence_band_top_percent": {"Yb 4f": 99}, "shares_within_0.3_eV_of_the_conduction_band_bottom_percent": {"Yb 4f": 9, "H 1s": 5, "Br 4p": 2, "O 2p": 1, "Yb 5d": 1, "the rest": 83}, "shares_of_the_highest_filled_state_percent": {"Yb 4f": 98, "O 2p": 1, "the rest": 1}, "shares_of_the_lowest_empty_state_percent": {"Yb 4f": 16, "H 1s": 4, "Yb 5d": 1, "the rest": 78}}, "ground_state": {"method": "r²SCAN", "program": "our DFT code", "energy_above_hull_meV_per_atom": 69, "magnetic_order": "none"}, "notes_on_the_results": {"notes": ["The rest of the states lies in shells that aren't named, such as most elements' outer s, or in no orbital, as between the atoms. At the conduction-band bottom it is so large that the named shells are a poor description. Most metals' empty p shells aren't projected on, so their neighbours' counts and shares take in part of that weight.", "The remaining notes are on the crystal's structure and ground state.", "Spin–orbit coupling takes the ground state's density of states at the Fermi level from 0.00 to 0.91 per eV per atom."]}, "run_times": {"this_property": ["Our DFT code, r²SCAN single point with density of states, 2 runs (8 atoms, 192 k-points, 1,536-point k-mesh for the density of states): 8 to 10 s each on 16 vCPUs.", "Of these, the runs added for the analysis of the shells (methods run: r²SCAN) used 2.7 vCPU-minutes.", "Of these, the runs added for the analysis of the band edges (methods run: r²SCAN) used 2.1 vCPU-minutes.", "A calculation may also rest on runs that weren't added for it."]}}